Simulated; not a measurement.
{"property": "core-level binding energies and their shifts (XPS)", "surface": "α-cristobalite SiO₂(101) with 4.9 single silanols per nm²", "species": "What this step leaves on the surface.", "step": "Hydrogen abstraction by a radical, on α-cristobalite SiO₂(101) with 4.9 single silanols per nm²: first SiMe₃(NMe₂) binds at O–H and loses NMe₂ as HNMe₂; and in this step the radical H takes a hydrogen from the grafted group's Me", "equation": "O–SiMe₃* + H → O–SiMe₂(CH₂)* + H₂", "notation": "A star marks what is bound to the surface. The atoms before a grafted atom count the surface's hydrogens that its ligands have taken, and it may be bonded to more. Me is methyl and NMe₂ is dimethylamido.", "molecules": ["SiMe₃(NMe₂), (dimethylamino)trimethylsilane (DMATMS)", "H, hydrogen atom"], "structure_from": "r²SCAN+rVV10 in our DFT code relaxed it, after a search with a learned potential. In that functional the step's energy is -0.21 eV, where a negative one is downhill. That doesn't show that the step occurs, and the product may have lower forms.", "series": ["Core levels after a step on α-cristobalite SiO₂(101) with 4.9 single silanols per nm²: first a precursor of Si binds at O–H and loses NMe₂ as HNMe₂; and in this step the radical H takes a hydrogen from the grafted group's Me, changing the rest of the precursor", "Core levels after a step on α-cristobalite SiO₂(101) with 4.9 single silanols per nm²: first SiMe₃(NMe₂) binds at O–H and loses NMe₂ as HNMe₂; and in this step the radical R takes a hydrogen from the grafted group's Me, changing the radical R"], "slab": "The slab was cut from the bulk crystal, with two sheets of tetrahedra. Its lowest layers are held at the bulk's places, and their cut bonds are capped with H. Its top was annealed with the learned potential PET-MAD-S 1.6, and r²SCAN+rVV10 then chose among several forms. Here its cell has 64 O, 33 Si, 23 H and 3 C in all, on 1.63 nm², which makes 0.61 of the added species per nm².", "definition": "A binding energy is the energy that takes one electron out of that atom's core shell, with the other electrons relaxed and the nuclei held, as in the main line of an X-ray photoelectron spectrum (XPS). It counts from the clean face's vacuum level, with the substrate's own lines held where they are on the clean face, as spectra are aligned in practice. A measured spectrum counts from the sample's Fermi level, and so lies several eV lower, so it's the distances between the lines here, the substrate's included, that compare with one. A shift is this line less the other, so that a positive one is a higher binding energy. Its initial-state part is the change in the depth of the shell's Kohn–Sham level without a hole, and its final-state part is the rest, which is negative where the hole is better screened. Satellites, multiplets and vibrations are left out.", "method": "Plane-wave PAW DFT in VASP 6.6.1, in r²SCAN, HSE06 and PBEsol, all on that one structure, with a cutoff of 450 eV, real-space projectors, Gaussian smearing of 0.05 eV, the Γ point, and the Coulomb kernel cut off across the vacuum. The PAW files are O, Si_GW, H and C. Each energy is the difference of two self-consistent total energies, with and without the hole (ΔSCF). The hole is spherical and has no spin, and the rest of the core is frozen. The runs are spin-polarised, with the total moment held at 1 μB. The electron leaves the slab. Our own classical correction turns the thin slab, with a hole in every cell, into a thick solid with one hole. It treats the hole as a charge in a layered dielectric (after Komsa and Pasquarello, Phys. Rev. Lett. 110, 095505, 2013), whose permittivity is the slab's own answer to a field in r²SCAN. With a hole the bands' fillings are held, with few or no empty bands, so VASP's warnings of too few bands and of their order are expected. The energy is minimised until a step gains under 3 meV, or for at most 21 steps (twice, if those still gain over 30), in PBEsol from the ground state's orbitals, and then in each other functional from the last one's. That aims at the state which grows out of the ground state, though where the hole pulls an empty level down, electrons can drift into it. Charges are Bader's, from critic2, and count the hole's own. They're only a rough guide to a shift, since a hole makes its atom's basin swell, and the border between two atoms of one element moves easily. So a species' gain of Bader electrons overstates what the hole draws from the slab, most of all where its atom is bonded to the surface. A bond here is a distance within about 0.4 Å of the sum of two covalent radii. For H that is 0.3 Å, so a line's fragment may be named without an H that bridges to the surface.", "scale": "The calculation gives only differences, so each functional is made to match one measured line of each element, which no shift depends on: Si 2p3/2 at 107.1 eV in SiH4 gas (our estimate from the 107.3 eV that Ozaki et al., 2016 give for Si 2p, which we take for the doublet's centre); C 1s at 290.84 eV in CH4 gas (as given by Wang and Chong, 2025); O 1s at 539.9 eV in H2O gas (as given by Ozaki et al., 2016).", "known_errors": "Our lab check was on OH, water and small molecules on oxides, half of them on TiO₂. r²SCAN missed 14 measured shifts between two lines of one element in one sample by 0.30 eV on average, or 11% of their mean size (HSE06 by 0.31 eV and PBEsol by 0.29 eV), and by 1.1 at most, and had the right sign in 14 of the 14 of 0.2 eV or more. It missed 4 distances between lines of unlike elements by 0.34 eV on average, or 0.16% (HSE06 by 0.26 eV and PBEsol by 0.53 eV), and by 0.5 at most. That met our own marks. It had no case like this one, with such a species on this sort of substrate, so these values' errors may be larger. On the molecules by which we chose the PAW files, r²SCAN's shifts differed on average from those of all-electron PySCF, whose whole core relaxes, by 0.18 eV for Si (7%; 6 molecules; 0.11 eV in the final-state part alone), 0.05 eV for C (1%; 10 molecules; 0.03 eV in the final-state part alone) and 0.03 eV for O (2%; 8 molecules; 0.05 eV in the final-state part alone). In tests on a few insulators and semiconductors, a line moved by 0.03 eV on average and 0.16 at most with the holes twice as far apart, at the same coverage (21 holes, in PBEsol); by 0.03 eV on average and 0.10 at most with a thicker slab (9 holes, in PBEsol); by 0.01 eV on average and 0.08 at most with a finer k-mesh (15 holes, in PBEsol); by 0.03 eV on average and 0.13 at most with a cutoff of 600 eV and exact projectors (9 holes, in r²SCAN). Between our thin slabs of one compound, the distance of the substrate's own lines from each other varies by up to about 0.4 eV (0.7 in SrTiO₃). No shift of a surface species from a free molecule was checked against measurements, and such a one also has the error of the face's vacuum level. The lines are for this coverage, and include the field of the species in the other cells. In three PBEsol tests outside metals, a quarter of the coverage moved a line by 0.14 to 0.37 eV, or 14 to 27% of the species' change to the vacuum level. A line also depends on its structure: bonds 0.02 Å shorter moved one molecule's Hf 4f by 0.22 eV.", "substrate": {"about": "Its own lines are of a hole on one atom near the clean slab's middle, which is only 4 Å under its outermost atoms, moved by their initial-state shifts to the mean of that element's atoms there.", "binding_energy_eV": {"Si 2p3/2": {"r²SCAN": 108.64, "HSE06": 108.69, "PBEsol": 108.4}, "O 1s": {"r²SCAN": 537.97, "HSE06": 537.95, "PBEsol": 537.94}}, "electronic_permittivity_in_the_slab's_middle_in_r²SCAN": 2.2, "change_of_the_vacuum_level_from_the_clean_face's_in_r²SCAN_eV": -0.31}, "lines": [{"line": "Si 2p3/2", "atom": "Si1", "which_is": "Si in C3H8Si, bonded to 3 C, and to O of the surface", "atoms_like_it_with_itself": 1, "bond_lengths_ang": {"C": [1.85, 1.86, 1.86], "surface O": [1.65]}, "height_over_the_clean_face's_outermost_heavy_atom_ang": 1.3, "binding_energy_eV": {"r²SCAN": 106.67, "HSE06": 106.7, "PBEsol": 106.61}, "shifts": [{"from": "the substrate's own line", "eV": {"r²SCAN": -1.98, "HSE06": -1.99, "PBEsol": -1.79}, "initial-state_part_in_r²SCAN_eV": -1.73, "final-state_part_in_r²SCAN_eV": -0.25}, {"from": "free SiMe3(NMe2)'s Si bonded to N and 3 C", "eV": {"r²SCAN": 0.81, "HSE06": 0.83, "PBEsol": 0.75}, "initial-state_part_in_r²SCAN_eV": 1.21, "final-state_part_in_r²SCAN_eV": -0.4}], "in_r²SCAN": {"bader_charge_without_and_with_the_hole_e": [2.92, 2.28], "species'_gain_of_bader_electrons_with_the_hole": 0.2, "correction_for_the_hole's_images_already_included_eV": 2.21}}, {"line": "C 1s", "atom": "C2", "which_is": "C in C3H8Si, bonded to 3 H and Si", "atoms_like_it_with_itself": 2, "bond_lengths_ang": {"H": [1.09, 1.09, 1.09], "Si": [1.86]}, "height_over_the_clean_face's_outermost_heavy_atom_ang": 1.7, "binding_energy_eV": {"r²SCAN": 289.73, "HSE06": 289.77, "PBEsol": 289.76}, "shifts": [{"from": "free SiMe3(NMe2)'s C bonded to 3 H and Si", "eV": {"r²SCAN": 0.06, "HSE06": 0.07, "PBEsol": 0.02}, "initial-state_part_in_r²SCAN_eV": 0.61, "final-state_part_in_r²SCAN_eV": -0.55}], "in_r²SCAN": {"bader_charge_without_and_with_the_hole_e": [-0.78, -1.41], "species'_gain_of_bader_electrons_with_the_hole": 0.07, "correction_for_the_hole's_images_already_included_eV": 2.24}}, {"line": "C 1s", "atom": "C3", "which_is": "C in C3H8Si, bonded to 2 H and Si", "atoms_like_it_with_itself": 1, "bond_lengths_ang": {"H": [1.09, 1.09], "Si": [1.85]}, "height_over_the_clean_face's_outermost_heavy_atom_ang": 2.0, "rerun": "One of its first runs failed, stalled or didn't settle. So r²SCAN and HSE06 were run again from r²SCAN's own ground state, and those are the values here. PBEsol's correction for the images takes the new dipole too.", "doubt": "Its energy was slow to settle, probably as electrons drifted into a level that the hole pulls down. So every functional's value may include some or all of that transfer, and a measured line may be split, or lie higher. The atom has a moment, so its measured line is split by the hole's spin, and this is only about the mean of those parts.", "binding_energy_eV": {"HSE06": 290.43, "PBEsol": 290.46}, "shifts": [{"from": "free SiMe3(NMe2)'s C bonded to 3 H and Si", "eV": {"r²SCAN": 0.6, "HSE06": 0.73, "PBEsol": 0.72}, "initial-state_part_in_r²SCAN_eV": 1.34, "final-state_part_in_r²SCAN_eV": -0.74}], "in_r²SCAN": {"bader_charge_without_and_with_the_hole_e": [-0.84, -1.27], "species'_gain_of_bader_electrons_with_the_hole": 0.23, "moment_without_and_with_the_hole_muB": [0.44, 0.41], "correction_for_the_hole's_images_already_included_eV": 2.2}}, {"line": "O 1s", "atom": "O4", "which_is": "surface O bonded to Si, and to Si of the species", "atoms_like_it_with_itself": 1, "bond_lengths_ang": {"Si": [1.6], "species Si": [1.65]}, "height_over_the_clean_face's_outermost_heavy_atom_ang": -0.4, "binding_energy_eV": {"r²SCAN": 537.49, "HSE06": 537.44, "PBEsol": 537.48}, "shifts": [{"from": "the substrate's own line", "eV": {"r²SCAN": -0.48, "HSE06": -0.52, "PBEsol": -0.46}, "initial-state_part_in_r²SCAN_eV": -0.36, "final-state_part_in_r²SCAN_eV": -0.12}], "in_r²SCAN": {"bader_charge_without_and_with_the_hole_e": [-1.64, -0.92], "correction_for_the_hole's_images_already_included_eV": 2.07}}], "agreement_of_the_functionals": {"shifts_whose_sign_they_agree_on": 4, "shifts_whose_sign_they_disagree_on": 0, "other_shifts_within_0.1_eV_of_zero_in_one_or_more": 1, "their_mean_span": "0.10 eV, or 13% of the shifts' mean size"}, "clean_face's_top_atoms'_binding_energies_in_r²SCAN_eV": ["O bonded to H and Si, 0.3 Å deep: 538.52", "Si bonded to 4 O, 1.4 Å deep: 108.74", "O bonded to 2 Si, 1.3 Å deep: 538.13", "Si bonded to 4 O, 1.8 Å deep: 108.64", "O bonded to 2 Si, 1.9 Å deep: 538.04", "Si bonded to 4 O, 2.3 Å deep: 108.73", "O bonded to 2 Si, 2.9 Å deep: 537.98", "Si bonded to 4 O, 2.9 Å deep: 108.63"], "structure": {"about": "In Å, with z along the outward normal. The atoms with lines are numbered, and the rest of the species and the slab's nearest atoms follow.", "cell_ang": [[12.857, 0.0, 0.0], [-2.052, 12.692, 0.0], [0.0, 0.0, 21.0]], "atoms": ["Si1 0.00 0.00 0.00", "C2 -1.79 0.15 0.46", "C3 0.99 1.38 0.72", "O4 0.13 0.16 -1.64", "H 2.02 1.55 0.41", "H 0.66 1.99 1.55", "H -1.93 0.08 1.54", "H -2.38 -0.65 0.00", "H -2.22 1.10 0.13", "C 0.69 -1.66 0.47", "H 0.12 -2.46 0.00", "H 0.66 -1.82 1.55", "H 1.73 -1.76 0.15", "Si 0.03 -0.55 -3.07", "H 0.34 2.95 -0.77", "O 0.62 0.49 -4.16", "H -2.42 3.30 -1.26", "O 0.89 -1.92 -3.10", "O 3.77 0.36 -1.18", "H 3.74 -0.61 -1.17", "O -1.48 -1.00 -3.43", "O -3.34 3.29 -1.56", "O -3.96 -1.13 -2.57", "O 4.00 -2.98 -1.57", "O -0.25 -4.29 -2.57", "O -0.22 3.63 -1.18", "Si 1.42 1.90 -4.11", "O 2.58 1.90 -2.98", "O -2.80 1.21 -3.14"]}, "run_times": ["the ground state of a slab in VASP, in PBEsol and then r²SCAN and then HSE06, with its answer to a field (123 atoms): 2,174 s on 16 vCPUs (Intel Xeon).", "a core hole of a slab in VASP, in PBEsol and then r²SCAN and then HSE06, 4 runs (123 atoms): 1,267 to 1,532 s each on 16 vCPUs (AMD EPYC).", "a core hole of a slab in VASP, in r²SCAN and then HSE06 (123 atoms): 1,842 s on 16 vCPUs (AMD EPYC)."]}